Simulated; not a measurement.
{"formula": "Ti", "space_group": "Fmmm", "property": "phonon-limited electrical resistivity", "method": {"name": "An attempt at harmonic phonons and their coupling to the electrons by linear response in r²SCAN, without spin–orbit coupling, and then at the Boltzmann equation, whose result our own script scales to the converged plasma energy", "program": "dft", "known_error": "In our tests it gave 0.8 to 1.4 times the measured resistivities of 15 elements, and over twice that of Cd."}, "notes": ["Spin fluctuations are left out, and if they are strong here they would add to the resistivity.", "The remaining notes are on the crystal's structure and ground state.", "A non-collinear magnetic order, of which none was calculated, may be lower.", "r²SCAN can give a metal moments that are too large, or that the real one lacks, and can choose the wrong order."], "caution": "Some of these results are doubtful; see the notes after them.", "structure": {"cell": {"a": 3.405, "b": 4.309, "c": 4.805}, "sites": [["Ti", "4a", 0, 0, 0]], "relaxed_in": "r²SCAN", "starting_structure": "a calculated one from the Materials Project"}, "values": {"resistivity_300K_microohm_cm": null}, "ground_state": {"method": "r²SCAN", "program": "dft", "energy_above_hull_meV_per_atom": 81, "magnetic_order": "antiferromagnetic"}, "notes_on_the_results": {"notes": ["No value is given. The ground state has moments, which a run in PBEsol didn't keep, and this calculation is of the crystal without them.", "r²SCAN relaxes it to a rather different crystal. The run's numbers follow all the same. They may be far off.", "The DFT code relaxed the crystal again in r²SCAN, where its volume is 1.5% smaller, its cell's proportions change by 41% and its space group becomes Fm-3m. Linear response gave its harmonic phonons and their coupling to the electrons, on a mesh that stands for a supercell 15 Å wide. The electrons' smearing of 0.4 eV, with which the phonons were calculated, can hide a weak charge-density wave. For the sums over the Fermi surface, the phonons and their coupling were interpolated onto a much denser mesh.", "By the Boltzmann equation, phonons give a perfect crystal 39.4 μΩ cm at 300 K.", "Carriers, in r²SCAN: a plasma energy of 5.64 eV, 1.53 states per eV per atom at the Fermi level, and a root mean square speed of 0.37 × 10⁶ m/s.", "Scattering: λ = 1.11, and λ_tr = 1.11 with each collision counted by how much it turns the current. Half of λ_tr comes from phonons under 20.2 meV. The lifetime, by Drude's formula, is 3.90 fs.", "In μΩ cm, the resistivity is 1207 λ_tr over the square of the plasma energy in eV, times 0.95 for how fully 300 K excites the phonons, and times 0.98 for the rest: the current favours the states that scatter least, and the bands change within kT of the Fermi level. With only the temperature and the phonons' excitation changed, as in Ziman's formula, it rises by 0.365% per K at 300 K, and falls to 5.60 μΩ cm at 77 K, where that formula errs high. Half of the resistivity at 77 K comes from phonons under 18.4 meV.", "The mean free path, weighted by the current, is 1.70 nm. That is so short that a real crystal's resistivity would begin to saturate, below this value. A square wire 8 nm wide along an edge of the cubic cell would have 44.2 μΩ cm, if its walls scatter every electron diffusely. Wires in other directions may differ: in our two tests on cubic metals, they gave up to 7% more in NiAl, and about twice as much in ReO₃.", "By Drude's formula, the resistivity is scaled from the plasma energy on the Fermi surface's mesh to the converged one. The mean free path isn't scaled, and its change with the mesh isn't given. With an eighth of the points on the mesh for the Fermi surface, the resistivity comes out within 1%, and the wire's differs by under 1%. The full mesh's density of states is within 3% of the converged one. The phonons' own mesh wasn't refined. The phonons were calculated directly at none of the wavevectors that would double the primitive cell, so an instability there could be missed.", "The remaining notes are on the crystal's structure and ground state.", "The crystal's relaxation began in space group Im-3m with 1 atom in the primitive cell, and didn't keep that symmetry.", "The crystal lies 81 meV per atom above another structure of this formula, one from the Materials Project in space group P6/mmm.", "Against the structure on which the magnetic orders were first compared, the lowest one's relaxation strains the crystal by up to 7.8%."]}, "run_times": {"this_property": ["r²SCAN single point (1 atom, 576 k-points): 4 s on 4 vCPUs (AMD EPYC).", "r²SCAN relaxation, 3 runs (1 atom): from 5 s (17×17×17 k-mesh, 2 steps) to 15 s (18×18×18 k-mesh, 9 steps) on 4 vCPUs (AMD EPYC), summing to 28 s.", "r²SCAN DFPT electron–phonon coupling with its ground state, Boltzmann resistivity and Eliashberg equations (1 atom, 15×15×15 k-mesh, 5×5×5 q-mesh, 40×40×40 fine k- and q-mesh): 52 s on 16 vCPUs (AMD EPYC).", "Together these used 16 vCPU-minutes."]}}